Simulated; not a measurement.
{"formula": "Cs", "space_group": "Fm-3m", "property": "the elastic constants, and the bulk, shear and Young's moduli, in a hybrid", "method": {"name": "small strains in a hybrid, starting from the crystal as relaxed in B3LYP", "program": "dft", "run_in": "B3LYP", "as_run": ["There are no reliable elastic constants in B3LYP. The stiffness against some strain depends too strongly on the k-mesh. With 512 k-points on the coarse mesh in place of 343, some strain costs next to nothing, or lowers the energy."], "in_general": "The crystal is strained slightly along each independent direction, in the hybrid that relaxed it and its own magnetic order. Each cell's atoms are relaxed on a coarse k-mesh, and r²SCAN's change of stress on a fine one corrects for that, except in a magnetic or correlated insulator, or where a strain nearly closes r²SCAN's gap. The moduli are Hill's means at 0 K. The DFT code relaxes the crystal and each strained cell's atoms, and gives the stresses. Our own scripts combine them and fit the constants.", "caveats": ["Those differ slightly, which adds to the error of any difference between the runs, and can by itself fail a check."]}, "caution": "Some of these results are doubtful; see the notes after them.", "structure": {"cell": {"a": 7.926}, "sites": [["Cs", "4a", 0, 0, 0]], "relaxed_in": "B3LYP", "starting_structure": "a calculated one from the Materials Project"}, "values": {"bulk_modulus_in_GPa": null, "shear_modulus_in_GPa": null, "Young's_modulus_in_GPa": null}, "notes_on_the_results": {"notes": ["There are no reliable elastic constants in B3LYP. The stiffness against some strain depends too strongly on the k-mesh. With 512 k-points on the coarse mesh in place of 343, some strain costs next to nothing, or lowers the energy.", "A linear fit to the stresses all the same gives, in GPa, C₁₁ = 2.4, C₁₂ = 1.5, C₄₄ = 1.3 (atoms relaxed under strains of about 2%). Hill's mean of those gives a bulk modulus of 1.8 GPa and a shear modulus of 0.8 GPa. These numbers may be far off, and don't count as results."]}, "run_times": {"this_calculation": ["r²SCAN relaxation in a fixed cell for the elastic constants (1 atom, 15×15×15 k-mesh, 1 step): 6 s on 4 vCPUs (AMD EPYC).", "r²SCAN relaxation in a fixed cell for the elastic constants, 2 runs (1 atom, 15×15×15 k-mesh, 1 step): 9 s each on 16 vCPUs.", "B3LYP relaxation in a fixed cell for the elastic constants, 2 runs (1 atom, 7×7×7 k-mesh, 1 step): 33 to 34 s each on 16 vCPUs (AMD EPYC).", "r²SCAN single point for the elastic constants, 4 runs (1 atom): from 4 s (7×7×7 k-mesh) to 4 s (8×8×8 k-mesh) on 4 vCPUs (AMD EPYC), summing to 16 s.", "r²SCAN single point for the elastic constants, 2 runs (1 atom, 15×15×15 k-mesh): 7 to 8 s each on 4 vCPUs (AMD EPYC).", "B3LYP single point for the elastic constants, 2 runs (1 atom, 8×8×8 k-mesh): 34 to 41 s each on 16 vCPUs (AMD EPYC).", "Together these used 45 vCPU-minutes."]}}